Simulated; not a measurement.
{"series": "The cleavage of L1₂ Cu3Pt", "what_changes": "the plane", "about": "These values are gathered from the members' own records, and the series may have further members that aren't given here. A pair of members is compared in the methods that have both. The methods disagree on it if two put it in opposite orders, each by more than any stated margin, and it's otherwise too close to tell if one is within that margin. Signs are counted likewise. A percentage is null where the mean size is within the margin. Agreement between methods doesn't show that they're right.", "quantities": [{"quantity": "the lowest relaxed work of separation, in J/m²", "methods_and_checks": ["The work of separation is the energy to part the crystal at a cut, per unit area, and so is the sum of the two new faces' energies. The rigid one moves the two sides apart with no atom relaxed, and the traction is its slope with the opening. r²SCAN relaxed a member in VASP 6.6.1 (a patched build), and any other functional is a single point on its structures, strained to its own lattice but for HSE06 and r²SCAN+rVV10. The main method missed its check against published measurements, most of them taken from abstracts or at second hand: Griffith's toughness was off by 64% (1.3 MPa√m) at the median of 12 measured planes of metallic crystals, and too low in 9, as plastic flow adds to the real one, and the order was right in 60% of the pairs whose measurements differ by over 30%. The plane of lowest toughness was one that is seen to cleave most readily in 36 of 47 crystals."], "members": [{"member": "(1 0 0)", "r2SCAN": 3.8, "PBEsol": 4.02, "RPBE": 2.81, "r2SCAN+rVV10": 4.44}, {"member": "(1 1 1)", "r2SCAN": 3.21, "PBEsol": 3.43, "RPBE": 2.33, "r2SCAN+rVV10": 3.85}], "agreement": {"margin": 0.03, "all methods": {"on_each_member's_sign": {"agree": 2, "disagree": 0}, "on_each_pair's_order": {"agree": 1, "disagree": 0}}, "PBEsol against r2SCAN": {"on_each_member's_sign": {"agree": 2, "disagree": 0}, "on_each_pair's_order": {"agree": 1, "disagree": 0}, "mean_difference": 0.22, "mean_absolute_difference_as_percent_of_the_mean_size": 6.3, "mean_absolute_difference_in_changes_between_members_as_percent_of_their_mean_size": 0.0}, "RPBE against r2SCAN": {"on_each_member's_sign": {"agree": 2, "disagree": 0}, "on_each_pair's_order": {"agree": 1, "disagree": 0}, "mean_difference": -0.935, "mean_absolute_difference_as_percent_of_the_mean_size": 26.7, "mean_absolute_difference_in_changes_between_members_as_percent_of_their_mean_size": 18.6}, "r2SCAN+rVV10 against r2SCAN": {"on_each_member's_sign": {"agree": 2, "disagree": 0}, "on_each_pair's_order": {"agree": 1, "disagree": 0}, "mean_difference": 0.64, "mean_absolute_difference_as_percent_of_the_mean_size": 18.3, "mean_absolute_difference_in_changes_between_members_as_percent_of_their_mean_size": 0.0}}}, {"quantity": "the rigid work of separation, in J/m²", "methods_and_checks": ["The work of separation is the energy to part the crystal at a cut, per unit area, and so is the sum of the two new faces' energies. The rigid one moves the two sides apart with no atom relaxed, and the traction is its slope with the opening. r²SCAN relaxed a member in VASP 6.6.1 (a patched build), and any other functional is a single point on its structures, strained to its own lattice but for HSE06 and r²SCAN+rVV10. The main method missed its check against published measurements, most of them taken from abstracts or at second hand: Griffith's toughness was off by 64% (1.3 MPa√m) at the median of 12 measured planes of metallic crystals, and too low in 9, as plastic flow adds to the real one, and the order was right in 60% of the pairs whose measurements differ by over 30%. The plane of lowest toughness was one that is seen to cleave most readily in 36 of 47 crystals."], "members": [{"member": "(1 0 0)", "r2SCAN": 3.83, "PBEsol": 4.05, "RPBE": 2.84, "r2SCAN+rVV10": 4.48}, {"member": "(1 1 1)", "r2SCAN": 3.23, "PBEsol": 3.44, "RPBE": 2.34, "r2SCAN+rVV10": 3.88}], "agreement": {"margin": 0.03, "all methods": {"on_each_member's_sign": {"agree": 2, "disagree": 0}, "on_each_pair's_order": {"agree": 1, "disagree": 0}}, "PBEsol against r2SCAN": {"on_each_member's_sign": {"agree": 2, "disagree": 0}, "on_each_pair's_order": {"agree": 1, "disagree": 0}, "mean_difference": 0.215, "mean_absolute_difference_as_percent_of_the_mean_size": 6.1, "mean_absolute_difference_in_changes_between_members_as_percent_of_their_mean_size": 1.7}, "RPBE against r2SCAN": {"on_each_member's_sign": {"agree": 2, "disagree": 0}, "on_each_pair's_order": {"agree": 1, "disagree": 0}, "mean_difference": -0.94, "mean_absolute_difference_as_percent_of_the_mean_size": 26.6, "mean_absolute_difference_in_changes_between_members_as_percent_of_their_mean_size": 16.7}, "r2SCAN+rVV10 against r2SCAN": {"on_each_member's_sign": {"agree": 2, "disagree": 0}, "on_each_pair's_order": {"agree": 1, "disagree": 0}, "mean_difference": 0.65, "mean_absolute_difference_as_percent_of_the_mean_size": 18.4, "mean_absolute_difference_in_changes_between_members_as_percent_of_their_mean_size": 0.0}}}, {"quantity": "the peak of the rigid traction, in GPa", "methods_and_checks": ["The work of separation is the energy to part the crystal at a cut, per unit area, and so is the sum of the two new faces' energies. The rigid one moves the two sides apart with no atom relaxed, and the traction is its slope with the opening. r²SCAN relaxed a member in VASP 6.6.1 (a patched build), and any other functional is a single point on its structures, strained to its own lattice but for HSE06 and r²SCAN+rVV10. The main method missed its check against published measurements, most of them taken from abstracts or at second hand: Griffith's toughness was off by 64% (1.3 MPa√m) at the median of 12 measured planes of metallic crystals, and too low in 9, as plastic flow adds to the real one, and the order was right in 60% of the pairs whose measurements differ by over 30%. The plane of lowest toughness was one that is seen to cleave most readily in 36 of 47 crystals."], "members": [{"member": "(1 0 0)", "r2SCAN": 26.0, "PBEsol": 27.8, "RPBE": 20.7, "r2SCAN+rVV10": 28.1}, {"member": "(1 1 1)", "r2SCAN": 23.8, "PBEsol": 26.0, "RPBE": 19.3, "r2SCAN+rVV10": 25.8}], "agreement": {"margin": 0.3, "all methods": {"on_each_member's_sign": {"agree": 2, "disagree": 0}, "on_each_pair's_order": {"agree": 1, "disagree": 0}}, "PBEsol against r2SCAN": {"on_each_member's_sign": {"agree": 2, "disagree": 0}, "on_each_pair's_order": {"agree": 1, "disagree": 0}, "mean_difference": 2.0, "mean_absolute_difference_as_percent_of_the_mean_size": 8.0, "mean_absolute_difference_in_changes_between_members_as_percent_of_their_mean_size": 18.2}, "RPBE against r2SCAN": {"on_each_member's_sign": {"agree": 2, "disagree": 0}, "on_each_pair's_order": {"agree": 1, "disagree": 0}, "mean_difference": -4.9, "mean_absolute_difference_as_percent_of_the_mean_size": 19.7, "mean_absolute_difference_in_changes_between_members_as_percent_of_their_mean_size": 36.4}, "r2SCAN+rVV10 against r2SCAN": {"on_each_member's_sign": {"agree": 2, "disagree": 0}, "on_each_pair's_order": {"agree": 1, "disagree": 0}, "mean_difference": 2.05, "mean_absolute_difference_as_percent_of_the_mean_size": 8.2, "mean_absolute_difference_in_changes_between_members_as_percent_of_their_mean_size": 4.5}}}, {"quantity": "Griffith's toughness at its least, in MPa√m", "methods_and_checks": ["The work of separation is the energy to part the crystal at a cut, per unit area, and so is the sum of the two new faces' energies. The rigid one moves the two sides apart with no atom relaxed, and the traction is its slope with the opening. r²SCAN relaxed a member in VASP 6.6.1 (a patched build), and any other functional is a single point on its structures, strained to its own lattice but for HSE06 and r²SCAN+rVV10. The main method missed its check against published measurements, most of them taken from abstracts or at second hand: Griffith's toughness was off by 64% (1.3 MPa√m) at the median of 12 measured planes of metallic crystals, and too low in 9, as plastic flow adds to the real one, and the order was right in 60% of the pairs whose measurements differ by over 30%. The plane of lowest toughness was one that is seen to cleave most readily in 36 of 47 crystals."], "members": [{"member": "(1 0 0)", "r2SCAN": 0.8}, {"member": "(1 1 1)", "r2SCAN": 0.78}]}]}